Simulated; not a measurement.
{"material": "amorphous SiO₂/largely crystalline HfO₂ with an oxide layer of Li, at 3.6×10¹⁴ cations/cm²", "family": "thinner and thicker dipole layers between amorphous silica and largely crystalline hafnia", "design": {"dopant": "Li", "codopant": null, "share": 50, "cations": 4}, "added_cations_1e14_per_cm2": {"Li": 3.63}, "method": "Learned potentials made this structure. NEP89 quenched the two films, and PET-MAD relaxed them, and then, with every mass set to 25 u, melted the middle of the stack at 5000 K, held it at 3200 K for 4.5 ps, cooled it to 1400 K in 9 ps and then to 100 K, and relaxed it. r²SCAN at 500 eV (PAW, Γ point, dipole correction) then relaxed it for up to 12 steps, towards 0.12 eV/Å. Atoms tagged 0 stayed where the potentials put them, and those tagged 2 moved as one body. The undoped stacks' and crystalline oxides' values were calculated beforehand in the DFT code, with the same PAW files. A threshold shift is the vacuum step of a blank, which is the same stack with a layer of HfO₂, less this stack's. The blank's layer has as many cations as this one. What HSE06 adds to the blank is taken from a blank with eight. No cell was tested for whether bonds still join the silica to the hafnia.", "check_against_measurements": "At this dose the method failed its check. With La, Al and Y, mean shifts from the blank were 0.165 V off, where predicting no shift gives 0.166, though the three came out in the measured order. From the stack with no layer, which wasn't the check's zero, they were 0.05 V off. The measured values were interpolated or scaled from other doses, and the other elements and quantities are unchecked at this one. No measured shift was compared for Li.", "limits": "There is no silicon channel, gate metal or fixed charge, and the layer was put at the interface by hand. The potentials have no explicit long-range electrostatics. PET-MAD's energies favour large dipoles more than r²SCAN's do, so it probably exaggerates differences between layers. The slab's free faces can set its gap. The melt's height is fixed by an assumed volume for each oxide, which the added thickness mostly repeats.", "note": "This is one small glass. Its step scatters from glass to glass by 0.6 to 1.2 V, depending on the layer, so only the mean of many is a prediction. A state's shares are as the DFT code divides it among the atoms, and another division would give other shares.", "zero_of_the_shifts": "The blank only adds HfO₂ to HfO₂, which should shift nothing, yet its vacuum step lies 0.21 ± 0.05 V from that of the stack with no layer, for an unknown cause. So the zero of these shifts is unsure by about that much, and those from the blank were mostly more negative than the measured ones.", "threshold_shift_of_all_cells_V": {"mean": -0.721, "standard_error": 0.085, "cells": 127, "mean_from_the_stack_with_no_layer": -0.509}, "r2SCAN": {"vacuum_step_hafnia_less_silica_eV": -0.576, "slab_gap_eV": 4.337, "highest_filled_state_shares": {"O": 0.95, "Si": 0.0, "Hf": 0.05, "Li": 0.0}, "lowest_empty_state_shares": {"O": 0.4, "Si": 0.01, "Hf": 0.59, "Li": 0.0}, "threshold_shift_V": -0.087, "largest_force_left_eV_per_angstrom": 0.116, "dopants": {"Li": {"effective_coordination_number": 3.36, "oxygen_bond_angstrom": 1.946, "share_of_its_oxygens_on_Si": 0.67, "share_of_its_oxygens_on_Hf": 0.73}}, "Si_O_Si_bridges": 41, "oxygens_on_one_Si": 14, "O_O_bonds": 0}, "structure_from_the_learned_potentials": {"cell_angstrom": [10.5, 10.5, 27.0], "elements": "O O O O O O O O O Si O O Si Si O Si Si Si O O O O O O O Si O O O O O Si O O O O O O O O O O Si Si Si O Si O O O Si O O O Si Si O O Si Si Si O Si O Si Si O O Si O Si Si O Hf O O Hf Hf Hf O O Hf Hf O O O O Hf O O O O Hf Hf Hf Hf Hf O O O O Hf Hf O O O Hf O Hf O O O Hf Hf O O Hf O O Hf O Hf O O O Hf Hf O O O O O O Hf O O O O O O O O O O Li Li Li Li O O", "tags": "011011101101010001010010001001110010000111001101111111010001000001001111211122121221111211221111112221122222122211212222221212211111221222121111111111", "positions_angstrom": [[2.528, 2.356, 7.95], [3.582, 7.879, 11.414], [10.08, 0.073, 10.584], [9.384, 2.866, 5.677], [4.157, 1.834, 10.355], [2.372, 10.409, 10.646], [9.799, 1.234, 14.664], [5.701, 1.542, 8.335], [0.705, 0.701, 12.642], [2.879, 7.088, 10.044], [9.777, 0.232, 5.947], [1.533, 6.404, 10.735], [1.121, 2.605, 8.724], [9.592, 0.816, 13.128], [4.651, 5.591, 5.407], [5.046, 5.304, 8.561], [5.757, 1.38, 6.722], [9.234, 9.368, 9.917], [10.267, 6.33, 7.762], [8.918, 1.969, 12.214], [6.161, 8.542, 8.065], [0.676, 4.146, 8.567], [3.482, 8.344, 13.99], [8.3, 8.687, 6.395], [2.06, 7.514, 8.548], [2.782, 2.344, 6.331], [4.093, 0.423, 12.534], [6.246, 7.569, 5.622], [6.214, 5.723, 7.53], [7.658, 9.745, 10.114], [9.852, 7.978, 10.354], [10.412, 6.574, 10.925], [2.756, 3.814, 5.643], [6.211, 10.37, 6.248], [6.704, 2.23, 10.742], [10.495, 1.789, 7.882], [9.468, 9.701, 8.401], [2.093, 6.323, 6.238], [4.251, 1.66, 6.109], [5.027, 9.824, 10.174], [1.108, 2.141, 10.273], [6.634, 0.988, 13.52], [6.706, 8.83, 6.568], [8.045, 3.649, 6.263], [2.862, 8.442, 15.504], [7.693, 4.806, 12.227], [3.29, 5.213, 6.226], [8.058, 3.45, 14.434], [10.02, 6.526, 12.473], [4.241, 6.329, 9.577], [3.961, 0.306, 10.934], [5.538, 4.03, 9.42], [6.493, 7.463, 10.459], [5.964, 8.855, 13.107], [1.117, 7.121, 7.277], [4.812, 5.122, 14.156], [1.428, 1.684, 5.682], [7.371, 4.934, 5.435], [9.78, 4.975, 8.529], [1.014, 0.699, 11.026], [6.162, 5.963, 5.924], [6.855, 2.518, 6.287], [9.676, 9.382, 6.83], [8.59, 4.231, 7.703], [10.389, 1.69, 6.251], [6.278, 8.82, 9.716], [3.717, 4.89, 7.756], [0.492, 8.458, 6.585], [4.548, 7.918, 12.819], [9.49, 5.452, 10.071], [5.504, 2.421, 9.679], [7.135, 9.897, 13.714], [3.34, 8.884, 21.593], [4.674, 1.417, 14.164], [1.204, 4.548, 16.242], [4.757, 0.117, 15.573], [1.592, 2.483, 21.163], [1.592, 7.732, 21.16], [1.562, 6.158, 17.377], [6.843, 6.443, 21.529], [3.319, 4.898, 14.661], [3.341, 5.068, 20.062], [5.092, 7.731, 21.161], [4.999, 6.352, 13.102], [6.798, 5.167, 17.853], [8.389, 5.721, 15.572], [5.514, 2.583, 16.161], [10.345, 10.318, 20.062], [7.6, 9.633, 15.249], [8.653, 3.164, 16.937], [10.339, 3.634, 21.586], [5.09, 9.198, 19.773], [10.041, 3.044, 15.566], [2.843, 3.41, 16.125], [5.276, 6.671, 17.385], [8.378, 9.583, 17.068], [8.953, 5.346, 13.678], [6.795, 0.039, 17.915], [10.342, 6.444, 21.529], [3.343, 1.194, 21.535], [1.592, 3.947, 19.771], [7.183, 2.935, 12.606], [4.985, 0.909, 17.393], [8.594, 9.202, 19.769], [1.594, 1.221, 19.581], [8.595, 6.473, 19.575], [8.592, 2.481, 21.156], [10.342, 8.886, 21.587], [7.016, 3.908, 16.165], [6.839, 3.632, 21.582], [5.088, 1.219, 19.575], [6.843, 1.192, 21.526], [8.578, 6.443, 17.45], [1.663, 0.548, 17.447], [5.092, 6.47, 19.577], [8.621, 9.982, 12.943], [5.09, 2.482, 21.156], [8.591, 3.951, 19.768], [8.597, 1.222, 19.573], [10.341, 5.067, 20.061], [1.594, 6.469, 19.577], [6.842, 10.316, 20.06], [10.285, 5.482, 18.005], [3.342, 3.635, 21.588], [1.73, 7.246, 15.715], [6.841, 5.068, 20.06], [3.342, 10.317, 20.066], [9.594, 8.017, 17.017], [5.411, 3.656, 13.578], [0.02, 4.277, 14.018], [5.627, 5.504, 15.569], [3.392, 5.338, 17.758], [1.594, 9.196, 19.769], [8.593, 7.734, 21.157], [2.94, 2.236, 14.536], [3.341, 6.442, 21.532], [10.342, 1.193, 21.532], [5.089, 3.949, 19.766], [3.428, 10.213, 18.027], [6.842, 8.884, 21.586], [1.138, 2.072, 16.3], [3.312, 2.144, 17.558], [6.962, 7.801, 17.432], [10.25, 10.449, 17.833], [1.573, 0.82, 14.464], [8.179, 1.103, 10.624], [1.559, 5.551, 14.427], [7.366, 5.987, 10.829], [4.014, 7.936, 16.575], [2.064, 9.851, 15.774]]}, "structure_after_r2SCAN": {"cell_angstrom": [10.5, 10.5, 27.0], "elements": "O O O O O O O O O Si O O Si Si O Si Si Si O O O O O O O Si O O O O O Si O O O O O O O O O O Si Si Si O Si O O O Si O O O Si Si O O Si Si Si O Si O Si Si O O Si O Si Si O Hf O O Hf Hf Hf O O Hf Hf O O O O Hf O O O O Hf Hf Hf Hf Hf O O O O Hf Hf O O O Hf O Hf O O O Hf Hf O O Hf O O Hf O Hf O O O Hf Hf O O O O O O Hf O O O O O O O O O O Li Li Li Li O O", "tags": "011011101101010001010010001001110010000111001101111111010001000001001111211122121221111211221111112221122222122211212222221212211111221222121111111111", "positions_angstrom": [[2.528, 2.356, 7.95], [3.494, 7.838, 11.358], [10.005, 0.073, 10.536], [9.384, 2.866, 5.677], [4.084, 1.772, 10.317], [2.284, 10.355, 10.538], [9.591, 1.019, 14.578], [5.701, 1.542, 8.335], [0.6, 0.575, 12.594], [2.825, 7.035, 10.023], [9.777, 0.232, 5.947], [1.47, 6.338, 10.697], [1.121, 2.605, 8.724], [9.455, 0.628, 13.034], [4.651, 5.591, 5.407], [5.046, 5.304, 8.561], [5.757, 1.38, 6.722], [9.192, 9.33, 9.907], [10.267, 6.33, 7.762], [8.783, 1.8, 12.146], [6.161, 8.542, 8.065], [0.676, 4.146, 8.567], [3.306, 8.118, 13.926], [8.3, 8.687, 6.395], [2.06, 7.514, 8.548], [2.782, 2.344, 6.331], [3.99, 0.258, 12.443], [6.246, 7.569, 5.622], [6.214, 5.723, 7.53], [7.614, 9.693, 10.084], [9.84, 7.959, 10.366], [10.36, 6.531, 10.929], [2.756, 3.814, 5.643], [6.211, 10.37, 6.248], [6.635, 2.122, 10.678], [10.495, 1.789, 7.882], [9.468, 9.701, 8.401], [2.093, 6.323, 6.238], [4.251, 1.66, 6.109], [4.965, 9.753, 10.103], [1.072, 2.125, 10.272], [6.508, 0.777, 13.458], [6.706, 8.83, 6.568], [8.045, 3.649, 6.263], [2.595, 8.157, 15.398], [7.576, 4.62, 12.121], [3.29, 5.213, 6.226], [7.897, 3.244, 14.338], [9.934, 6.416, 12.463], [4.209, 6.299, 9.576], [3.878, 0.221, 10.851], [5.497, 4.005, 9.413], [6.475, 7.389, 10.405], [5.824, 8.655, 13.032], [1.117, 7.121, 7.277], [4.598, 4.905, 14.039], [1.428, 1.684, 5.682], [7.371, 4.934, 5.435], [9.78, 4.975, 8.529], [0.951, 0.66, 10.988], [6.162, 5.963, 5.924], [6.855, 2.518, 6.287], [9.676, 9.382, 6.83], [8.59, 4.231, 7.703], [10.389, 1.69, 6.251], [6.246, 8.77, 9.707], [3.717, 4.89, 7.756], [0.492, 8.458, 6.585], [4.404, 7.748, 12.776], [9.438, 5.431, 10.053], [5.427, 2.394, 9.665], [7.013, 9.694, 13.618], [3.048, 8.505, 21.45], [4.536, 1.186, 14.127], [0.956, 4.29, 16.072], [4.54, -0.196, 15.45], [1.299, 2.104, 21.02], [1.3, 7.353, 21.017], [1.281, 5.873, 17.229], [6.551, 6.064, 21.386], [3.105, 4.635, 14.521], [3.048, 4.689, 19.919], [4.8, 7.352, 21.018], [4.798, 6.153, 13.003], [6.521, 4.832, 17.72], [8.162, 5.462, 15.449], [5.303, 2.26, 16.036], [10.053, 9.94, 19.919], [7.46, 9.358, 15.139], [8.397, 2.886, 16.818], [10.047, 3.255, 21.443], [4.798, 8.82, 19.63], [9.818, 2.835, 15.463], [2.618, 3.156, 16.03], [5.018, 6.364, 17.27], [8.148, 9.261, 16.988], [8.806, 5.174, 13.572], [6.511, -0.323, 17.782], [10.05, 6.065, 21.386], [3.051, 0.815, 21.392], [1.3, 3.569, 19.628], [7.044, 2.759, 12.552], [4.72, 0.575, 17.274], [8.302, 8.824, 19.626], [1.302, 0.842, 19.438], [8.303, 6.094, 19.432], [8.299, 2.102, 21.013], [10.05, 8.507, 21.444], [6.774, 3.618, 16.027], [6.547, 3.253, 21.439], [4.796, 0.84, 19.432], [6.551, 0.814, 21.383], [8.322, 6.124, 17.335], [1.392, 0.273, 17.309], [4.799, 6.092, 19.434], [8.502, 9.778, 12.838], [4.798, 2.103, 21.013], [8.299, 3.572, 19.625], [8.305, 0.844, 19.43], [10.049, 4.688, 19.918], [1.302, 6.091, 19.434], [6.55, 9.937, 19.917], [10.022, 5.132, 17.857], [3.05, 3.256, 21.446], [1.455, 6.963, 15.547], [6.548, 4.689, 19.918], [3.05, 9.938, 19.923], [9.364, 7.688, 16.952], [5.254, 3.458, 13.487], [-0.19, 4.031, 13.861], [5.396, 5.254, 15.459], [3.091, 4.975, 17.595], [1.302, 8.817, 19.626], [8.301, 7.355, 21.014], [2.786, 1.978, 14.448], [3.049, 6.064, 21.39], [10.05, 0.814, 21.39], [4.797, 3.57, 19.623], [3.14, 9.896, 17.884], [6.55, 8.505, 21.443], [0.91, 1.82, 16.177], [3.072, 1.837, 17.428], [6.697, 7.472, 17.316], [9.991, 10.123, 17.7], [1.426, 0.588, 14.382], [8.161, 1.104, 10.469], [1.359, 5.282, 14.269], [7.303, 5.872, 10.77], [3.694, 7.604, 16.508], [1.804, 9.57, 15.646]]}, "run_times": ["melt and quench of 2 cells with the learned potential PET-MAD, 64 runs (150 atoms): 2,123 to 4,184 s each on 4 vCPUs (AMD EPYC, Intel Xeon).", "r²SCAN relaxation, 127 runs (150 atoms): 63 to 584 s each on 16 vCPUs (AMD EPYC, Intel Xeon).", "HSE06 single point, 4 runs (150 atoms): 293 to 664 s each on 16 vCPUs (AMD EPYC)."]}